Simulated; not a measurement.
{"series": "Reduction of Mo(VI) with 3 × fluoride, at a net charge of q, to Mo(V), with no proton", "what_changes": "the net charge q, by protons", "about": "These values are gathered from the members' own records, and the series may have further members that aren't given here. A pair of members is compared in the methods that have both. The methods disagree on it if two put it in opposite orders, each by more than any stated margin, and it's otherwise too close to tell if one is within that margin. Signs are counted likewise. A percentage is null where the mean size is within the margin. Agreement between methods doesn't show that they're right.", "quantities": [{"quantity": "standard potential against the hydrogen electrode, in V, with 12 outer waters", "methods_and_checks": ["Single points in def2-TZVPD and SMD water, with any CCSD(T) in a local approximation (DLPNO) and near its basis limit, on B3LYP-D4's structures and vibrations of the lowest forms that a learned potential proposed, at 25 °C. Any CCSD(T) has ωB97M-V's outer waters. All methods share their arrangements, which scatter by about 6 kJ/mol a solute, so small differences between members may be chance. Against 76 potentials that were measured, or follow from measured constants, ωB97M-V's values with 12 outer waters were 0.20 V off on average (34% of their mean size), with a mean error of +0.12. The other methods' average misses were: PBE0-D3(BJ) 0.19, r²SCAN-D4 0.31, CCSD(T) 0.08 (on 12). Between like-charged cases that differ only in the ion or the ligand, the 104 changes were off by 35% of their measured mean size, and 96% of the 83 of 0.2 V or more had the right sign. Within one oxidation state, the 46 changes were off by 14% of their measured mean size, and 100% of the 35 of 0.2 V or more had the right sign. The check of ωB97M-V, whose marks were 0.3 V, 50% and 85%, was passed."], "members": [{"member": "q = 0", "note": "[MoOF₃(OH)(H₂O)] + e⁻ ⇌ [MoOF₃(OH)(H₂O)]⁻. Its record lists a doubt.", "ωB97M-V": 0.88, "PBE0-D3(BJ)": 0.73, "r²SCAN-D4": 0.34}, {"member": "q = −1", "note": "[MoO₂F₃(H₂O)]⁻ + e⁻ ⇌ [MoOF₃(OH)₂]²⁻.", "ωB97M-V": -0.06, "PBE0-D3(BJ)": -0.13, "r²SCAN-D4": -0.44}, {"member": "q = −2", "note": "[MoO₂F₃(OH)]²⁻ + e⁻ ⇌ [MoO₂F₃(OH)]³⁻.", "ωB97M-V": -0.47, "PBE0-D3(BJ)": -0.53, "r²SCAN-D4": -0.8}], "agreement": {"margin": 0.05, "all methods": {"on_each_member's_sign": {"agree": 3, "disagree": 0}, "on_each_pair's_order": {"agree": 3, "disagree": 0}}, "PBE0-D3(BJ) against ωB97M-V": {"on_each_member's_sign": {"agree": 3, "disagree": 0}, "on_each_pair's_order": {"agree": 3, "disagree": 0}, "mean_difference": -0.0933, "mean_absolute_difference_as_percent_of_the_mean_size": 19.9, "mean_absolute_difference_in_changes_between_members_as_percent_of_their_mean_size": 6.7}, "r²SCAN-D4 against ωB97M-V": {"on_each_member's_sign": {"agree": 3, "disagree": 0}, "on_each_pair's_order": {"agree": 3, "disagree": 0}, "mean_difference": -0.417, "mean_absolute_difference_as_percent_of_the_mean_size": 88.7, "mean_absolute_difference_in_changes_between_members_as_percent_of_their_mean_size": 15.6}}}, {"quantity": "standard potential against the hydrogen electrode, in V, with no outer waters", "methods_and_checks": ["Single points in def2-TZVPD and SMD water, with any CCSD(T) in a local approximation (DLPNO) and near its basis limit, on B3LYP-D4's structures and vibrations of the lowest forms that a learned potential proposed, at 25 °C. Each species' form was chosen by ωB97M-V, allowing for outer waters, and so needn't be its lowest without them, or in another method. Against 76 potentials that were measured, or follow from measured constants, ωB97M-V's values with no outer waters were 0.47 V off on average (83% of their mean size), with a mean error of +0.43. The other methods' average misses were: PBE0-D3(BJ) 0.36, r²SCAN-D4 0.27, LC-ωPBE-D3(BJ) 0.44, CCSD(T) 0.29 (on 12). Between like-charged cases that differ only in the ion or the ligand, the 104 changes were off by 29% of their measured mean size, and 99% of the 83 of 0.2 V or more had the right sign. Within one oxidation state, the 46 changes were off by 18% of their measured mean size, and 100% of the 35 of 0.2 V or more had the right sign. The check of ωB97M-V, whose marks were 0.3 V, 50% and 85%, was missed."], "members": [{"member": "q = 0", "note": "[MoOF₃(OH)(H₂O)] + e⁻ ⇌ [MoOF₃(OH)(H₂O)]⁻. Its record lists a doubt.", "ωB97M-V": 0.89, "PBE0-D3(BJ)": 0.58, "r²SCAN-D4": 0.2, "LC-ωPBE-D3(BJ)": 0.8}, {"member": "q = −1", "note": "[MoO₂F₃(H₂O)]⁻ + e⁻ ⇌ [MoOF₃(OH)₂]²⁻.", "ωB97M-V": -0.25, "PBE0-D3(BJ)": -0.55, "r²SCAN-D4": -0.85, "LC-ωPBE-D3(BJ)": -0.33}, {"member": "q = −2", "note": "[MoO₂F₃(OH)]²⁻ + e⁻ ⇌ [MoO₂F₃(OH)]³⁻.", "ωB97M-V": -1.08, "PBE0-D3(BJ)": -1.39, "r²SCAN-D4": -1.68, "LC-ωPBE-D3(BJ)": -1.2}], "agreement": {"margin": 0.05, "all methods": {"on_each_member's_sign": {"agree": 3, "disagree": 0}, "on_each_pair's_order": {"agree": 3, "disagree": 0}}, "PBE0-D3(BJ) against ωB97M-V": {"on_each_member's_sign": {"agree": 3, "disagree": 0}, "on_each_pair's_order": {"agree": 3, "disagree": 0}, "mean_difference": -0.307, "mean_absolute_difference_as_percent_of_the_mean_size": 41.4, "mean_absolute_difference_in_changes_between_members_as_percent_of_their_mean_size": 0.5}, "r²SCAN-D4 against ωB97M-V": {"on_each_member's_sign": {"agree": 3, "disagree": 0}, "on_each_pair's_order": {"agree": 3, "disagree": 0}, "mean_difference": -0.63, "mean_absolute_difference_as_percent_of_the_mean_size": 85.1, "mean_absolute_difference_in_changes_between_members_as_percent_of_their_mean_size": 4.6}, "LC-ωPBE-D3(BJ) against ωB97M-V": {"on_each_member's_sign": {"agree": 3, "disagree": 0}, "on_each_pair's_order": {"agree": 3, "disagree": 0}, "mean_difference": -0.0967, "mean_absolute_difference_as_percent_of_the_mean_size": 13.1, "mean_absolute_difference_in_changes_between_members_as_percent_of_their_mean_size": 2.0}}}]}